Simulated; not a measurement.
{"formula": "Li2B4O7", "space_group": "I4_1cd", "property": "the elastic constants, and the bulk, shear and Young's moduli", "method": {"name": "small strains, starting from the crystal as relaxed in vdW-DF3-opt2", "program": "VASP 6.6.1", "run_in": "vdW-DF3-opt2", "as_run": ["VASP strained the relaxed crystal, in vdW-DF3-opt2."], "by_quantity": ["bulk modulus: vdW-DF3-opt2, Hill's mean"], "in_general": "The cell is strained slightly along each independent direction, its atoms are relaxed, and the elastic constants are read from the stresses, in the ground state's own method and magnetic order. The moduli are Hill's means for a dense polycrystal at 0 K. They say how a perfect crystal gives at first, and nothing of when it yields or breaks. Our DFT code, VASP or ABINIT gives the forces and stresses, and our own scripts fit the constants to them. Outside our DFT code they also relax the atoms, and they correct VASP's stress for its cutoff."}, "notes": ["VASP strained the relaxed crystal, in vdW-DF3-opt2."], "structure": {"cell": {"a": 9.45, "c": 10.348}, "sites": [["Li", "16b", 0.1516, 0.1671, 0], ["B", "16b", 0.0547, 0.1123, 0.7359], ["B", "16b", 0.0885, 0.332, 0.6051], ["O", "8a", 0, 0, 0.1542], ["O", "16b", 0.0556, 0.3422, 0.085], ["O", "16b", 0.0656, 0.1795, 0.3103], ["O", "16b", 0.1408, 0.2182, 0.6699]], "relaxed_in": "vdW-DF3-opt2", "starting_structure": "a measured one from the Crystallography Open Database"}, "values": {"bulk_modulus_in_GPa": 41, "shear_modulus_in_GPa": 44, "Young's_modulus_in_GPa": 98}, "notes_on_the_results": {"notes": ["Elastic constants in GPa (atoms relaxed under strains of about 1%, x along a and y in the plane of a and b): C₁₁ = 130, C₁₂ = −4.8, C₁₃ = 23.9, C₃₃ = 45.1, C₄₄ = 54.3, C₆₆ = 54.2.", "A polycrystal, by Hill's mean: bulk modulus 40.5 GPa, shear modulus 44.5 GPa, Young's modulus 97.7 GPa, Poisson's ratio 0.10."]}, "run_times": {"this_calculation": ["The learned potential PET-OMat, finite-difference Hessian to precondition DFT's relaxation, 5 runs (52 atoms): 19 to 51 s each on 4 vCPUs (AMD EPYC), summing to 3.1 min.", "VASP, vdW-DF3-opt2 relaxation in a fixed cell for the elastic constants, 5 runs (52 atoms, 45 k-points): from 5.3 min (2 steps) to 14 min (4 steps) on 32 vCPUs (AMD EPYC), summing to 54 min.", "Together these used 29 vCPU-hours."]}}